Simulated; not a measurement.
{"film": "amorphous In–Ga–Zn oxide (In:Ga:Zn = 4:1:1)", "defect": "one added H", "method": "Plane-wave PAW DFT in VASP 6.6.1, with the potentials In_d, Ga_d_GW, Zn, O and H, at 450 eV, in a periodic amorphous cell of about 72 metal atoms, made self-consistent at the one k-point (¼, ¼, ¼). Each run begins with a rough one in PBEsol, which in a charged cell gives a BRMIX warning, as it starts from neutral atoms. Every run is a single point at a structure that r²SCAN relaxed in our DFT code, in a cell that a learned potential had quenched. A defect's structure is a minimum from a search about one site. It needn't be the lowest there, nor its charge the stable one. The cell has one defect for about 100 O, and a uniform background cancels any charge. Its O are matched to the perfect film's by the least movement, which also names any vacant site, and a distance from the defect is from the nearest of that site and its H. r²SCAN and LAK are meta-GGAs, and HSE06 is a screened hybrid. A shift is a core electron's binding energy, as XPS sees it, less its element's mean in the perfect cell. An initial-state shift has no hole, and is that of the depth of r²SCAN's 1s level, for the metals too. A shift with the hole comes from the cost in total energy of taking an electron from one atom's O 1s, In 3d, Ga 2p or Zn 2p shell and out of the cell, while the valence electrons relax, without spin, and the atoms and the other core electrons are held. That cost less the 1s level's depth is set against its mean over eight O, or two atoms of that metal, drawn at random from the perfect cell, and the difference is added to the initial-state shift. A defect's cell is aligned with the perfect one on the levels of the half of the atoms that lie furthest from the defect. The atoms described are any hydroxyl's O, the nearest metal to any H on metal and, where electrons are trapped, the nearby metal or pair of metals whose spheres gain most s electrons in r²SCAN. Beside an H, those must also match the metals that hold the electrons in our DFT code. If that leaves no O or no metal, the most changed one is added, which is that within 4 Å whose 1s level the defect moves most, up or down. In, Ga and Zn count as bonded to O within 2.65, 2.35 and 2.5 Å, and to H within 2.45, 2.2 and 2.25, and H to O within 1.3.", "film's_making": "The film is modelled by 7 cubic, periodic and stoichiometric cells of 174 atoms, with no surface and no hydrogen of their own. A learned potential cooled each from a melt, at 10 K/ps from 1,900 to 700 K, at no pressure. 1 more of this film's cells was dropped for beginning to crystallise. r²SCAN relaxed the cells to zero pressure, though a cube keeps a shear stress of about 1 GPa, and aged them: it put a vacancy (neutral, and +2) or a proton at each O, or a hydride beside each metal atom, relaxed, undid that and relaxed again, and kept any form that was over 0.04 eV lower with no O–O or metal–metal bond. A wider search can still find lower ones. A sputtered or ALD film isn't made so, and its structure may differ.", "known_errors": "An initial-state shift can have the wrong sign beside a defect: in our first 450 or so defects, r²SCAN's hole added 0.4 to 1.0 eV at a hydroxyl, and took 0.3 to 1.0 eV from a metal with trapped electrons, 0.2 ± 0.1 from a hydride's metal and 0.1 ± 0.2 from an O beside a vacancy. Beside a charged defect that was alone, with no free carriers, the shifts would be roughly 0.2 eV higher for each positive charge and lower for each negative one, which can be 100% of them, and that isn't added. The few drawn atoms leave the zero of the shifts with a hole unsure by about 0.04 eV, or 8% of a shift of 0.5 eV. In five defects' cells, a cutoff of 600 eV or four k-points moved r²SCAN's shifts by at most 0.01 eV, or 2% of their mean size. Between gases, such shifts were within about 5% of those of PySCF with all electrons, though each metal had only two or three gases. No larger cell was tried, and no second code has repeated a film.", "lab_check": "Against hydroxyls' measured O 1s shifts in eight crystalline hydroxides and oxyhydroxides, r²SCAN's were 14% (0.16 eV) off on average, mostly too small, which passes our bar of 25%. LAK's and HSE06's were 12% off. In amorphous InGaZnO₄, ZnGa₂O₄ and ZnAl₂O₄, seven separations of O 1s from a metal's line, less the same in that metal's own oxide, were 92% (0.23 eV) off in r²SCAN, which misses that bar, though the sources themselves scatter by 0.1 to 0.3 eV. The shifts of metal–metal bonds in GaSe and InSe had the right sign and were 33% too small, but are too few for a test. No shift at a vacancy or a hydride was checked.", "series": "XPS shifts: added H atoms in amorphous In–Ga–Zn oxide (In:Ga:Zn = 4:1:1)", "cell": {"name": "cell 2, site 130", "atoms_with_no_defect": "In48 Ga12 Zn12 O102", "side_Å": 13.23, "film's_density_g/cm³": 6.37}, "charge": "+1", "hydrogen_is": "a hydroxyl", "atoms_within_4_Å_of_the_defect_or_described_below,_by_their_numbers_in_this_cell,_xyz_in_Å": "H 174: 0.00 0.00 0.00; O 143: 0.77 -0.08 0.68; O 130: -1.10 -0.07 -1.00; Zn 64: 0.29 -1.91 1.31; O 128: 1.40 1.67 -1.35; In 37: 0.26 0.15 -2.59; Ga 51: 2.40 1.10 0.23; In 20: 0.21 1.18 2.44; O 133: -1.26 2.34 0.91; In 28: -2.68 1.19 -0.07; O 140: -1.65 -2.29 1.13; O 132: 1.37 -2.76 -0.25; O 100: 1.54 2.34 1.31; In 16: -2.37 -1.80 -1.07; O 169: -0.35 -0.77 3.13; In 9: -0.07 3.28 -0.53; Zn 70: 3.01 -1.70 -0.42; O 72: 1.01 -1.79 -2.85; O 78: 3.35 -0.36 1.13; Ga 54: 0.52 -3.23 -1.81; O 97: -3.32 0.28 1.89; In 0: -2.32 -1.20 2.93", "about_this_form": ["A wider search in r²SCAN has since found a lower form at this site and charge.", "The film doesn't go back once this defect is undone, so its changes include a lasting rearrangement."], "atoms": [{"line": "O 1s of atom 143", "is": "a hydroxyl's O", "neighbours_(and_how_many_O_each_metal_has)": "Zn at 1.99 Å (5 O), Ga at 2.07 Å (5 O), In at 2.24 Å (6 O); H at 1.025 Å", "from_the_defect_Å": 1.03, "in_the_perfect_film": "Ga at 1.83 Å (5 O), Zn at 1.94 Å (5 O), Zn at 2.10 Å (5 O), In at 2.17 Å (6 O)", "moved_from_there_Å": 1.45, "initial-state_shift_in_r²SCAN_eV": 0.46, "of_which_the_change_from_the_perfect_film_eV": 0.79, "shift_with_the_hole_eV": {"r²SCAN": 0.9, "LAK": 0.99, "HSE06": 0.9}}, {"line": "Zn 2p of atom 70", "is": "the most changed metal within 4 Å", "neighbours": "O at 1.90, 1.96, 2.02 and 2.08 Å; nearest metal Ga at 2.93 Å", "from_the_defect_Å": 3.48, "in_the_perfect_film": "O at 1.94, 1.96, 2.02, 2.15 and 2.19 Å; nearest metal Ga at 2.88 Å", "moved_from_there_Å": 0.06, "initial-state_shift_in_r²SCAN_eV": 0.52, "of_which_the_change_from_the_perfect_film_eV": 0.61, "shift_with_the_hole_eV": {"r²SCAN": 0.36, "LAK": 0.41, "HSE06": 0.35}}], "other_atoms_within_4_Å": {"columns": "the atom (and its neighbours), its distance from the defect in Å, its initial-state shift in r²SCAN, and the change in that from the perfect film, in eV", "rows": ["O 130 (In3, was In3Zn) 1.48 0.14 0.21", "Zn 64 (5 O) 2.33 0.03 0.43", "O 128 (In3Ga) 2.57 0.73 0.70", "In 37 (5 O, was 6 O) 2.61 0.39 0.37", "Ga 51 (5 O) 2.65 0.48 0.36", "In 20 (6 O, was 5 O) 2.72 -0.18 0.11", "O 133 (In3Zn) 2.81 0.29 0.06", "In 28 (6 O) 2.93 0.10 0.06", "O 140 (In3Zn) 3.04 0.47 0.67", "O 132 (InGaZn2) 3.09 0.38 0.42", "O 100 (In3Ga, was In2Ga) 3.09 -0.12 -0.15", "In 16 (6 O) 3.17 -0.40 0.26", "O 169 (In3Zn, was In2Zn) 3.24 0.03 0.36", "In 9 (6 O, was 5 O) 3.32 0.36 0.27", "O 72 (In2Ga, was In2GaZn) 3.52 0.09 -0.27", "O 78 (In2GaZn) 3.56 0.46 0.46", "Ga 54 (4 O) 3.74 -0.26 0.04", "O 97 (In4) 3.84 0.41 0.23", "In 0 (5 O, was 6 O) 3.93 -0.01 0.11"]}, "initial-state_shifts_in_r²SCAN_of_the_cell's_101_O_other_than_a_hydroxyl's": {"mean_change_from_the_perfect_film_of_the_10_within_4_Å_eV": 0.27, "greatest_eV": {"here": 0.93, "at_the_same_sites_in_the_perfect_film": 0.87}, "number_over_+0.8_eV": {"here": 2, "at_the_same_sites_in_the_perfect_film": 1}}, "rough_addition_to_the_shifts_beside_the_defect_if_it_were_alone,_with_no_background_or_free_carriers,_as_a_point_charge_in_the_film's_calculated_static_permittivity_eV": 0.18, "mean_seconds_for_one_hole_on_16_vCPUs,_with_the_last_two_starting_from_r²SCAN's_orbitals": {"the start in PBEsol": 296, "r²SCAN": 432, "LAK": 553, "HSE06": 2831}, "run_times": ["r²SCAN ground state, with core levels and field gradients, in VASP, 2 runs (174 to 175 atoms): 613 to 924 s each on 16 vCPUs (AMD EPYC).", "single points with a core hole in r²SCAN, then LAK, then HSE06, in VASP, 2 runs (175 atoms): 3,262 to 4,964 s each on 16 vCPUs (AMD EPYC, Intel Xeon).", "LAK ground state, with core levels and field gradients, in VASP (175 atoms): 1,254 s on 16 vCPUs (AMD EPYC).", "HSE06 ground state, with core levels and field gradients, in VASP (175 atoms): 4,030 s on 16 vCPUs (AMD EPYC)."]}